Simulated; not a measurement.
{"formula": "La2Pt6Sn", "space_group": "C2/m", "property": "electric field gradients and quadrupole couplings", "method": {"name": "r²SCAN", "program": "dft", "known_error": "These runs use's own PAW data, which differ from the ground state's."}, "notes": ["The gradients are for atoms at rest. Vzz is the tensor's principal value of largest size. A coupling is the size of eQVzz/h, for the isotope's tabulated quadrupole moment Q (Stone, IAEA, INDC(NDS)-0833, 2021). A site's number counts its element's sites in the structure's order.", "Spin–orbit coupling is left out, which can move the gradients at and beside Pt and Sn. In our tests it moved some heavy elements' by next to nothing, and Bi's in Bi₂Se₃ by over half."], "caution": "Some of these results are doubtful; see the notes after them.", "structure": {"cell": {"a": 9.945, "b": 5.764, "c": 6.483, "beta": 103.48}, "sites": [["La", "4i", 0.3608, 0, 0.1649], ["Pt", "4i", 0.1195, 0, 0.6781], ["Pt", "8j", 0.14, 0.2604, 0.3194], ["Sn", "2a", 0, 0, 0]], "relaxed_in": "r²SCAN", "starting_structure": "a calculated one from the Alexandria database"}, "values": {"sites": {"La": {"Vzz_1e21_V_per_m2": 4.35, "asymmetry": 0.34, "isotope": "139La", "quadrupole_coupling_size_MHz": 21.7, "highest_NQR_line_MHz": 4.59}, "Pt1": {"Vzz_1e21_V_per_m2": 17.4, "asymmetry": 0.46, "Vzz_axis": "along b"}, "Pt2": {"Vzz_1e21_V_per_m2": 22.5, "asymmetry": 0.73, "Vzz_axis": "at 73° to its shortest bond (to Sn)"}, "Sn": {"Vzz_1e21_V_per_m2": -11.5, "asymmetry": 0.13}}}, "ground_state": {"method": "r²SCAN", "program": "dft", "energy_above_hull_meV_per_atom": 34, "magnetic_order": "none"}, "notes_on_the_results": {"notes": ["By Löwdin's projections in the DFT code, Pt1's d orbitals hold 9.02 electrons, and dxy + dx²−y² − (dxz + dyz)/2 − dz² is −0.05, with z along the axis of Vzz; Pt2's d orbitals hold 9.04 electrons, and dxy + dx²−y² − (dxz + dyz)/2 − dz² is −0.06, with z along the axis of Vzz. These counts move charge from anions to cations, so they compare only between sites with like neighbours, and to about 0.03 electron. A positive imbalance makes Vzz more positive, but uneven p orbitals, which aren't counted, often outweigh it.", "The gradient at Pt1 and Pt2 is what is left of large parts that cancel.", "At La and Sn, a coarser mesh of k-points may change the gradient by up to a quarter, or by 0.04 × 10²¹ V/m² where it is small.", "We haven't compared a gradient at Pt1 and Pt2 with measurement, so the known error doesn't cover it."]}, "run_times": {"this_property": ["r²SCAN single point with electric field gradients (9 atoms, 2,156 k-points): 55 s on 16 vCPUs (Intel Xeon).", "r²SCAN single point with electric field gradients on a coarser k-mesh as a check (9 atoms, 1,089 k-points): 2.4 min on 4 vCPUs (Intel Xeon).", "r²SCAN single point (9 atoms, 525 k-points): 17 s on 16 vCPUs (AMD EPYC).", "Together these used 29 vCPU-minutes."]}}